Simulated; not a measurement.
{"formula": "Fr2BrCl", "space_group": "R-3m", "property": "spin–orbit splittings at the band edges", "method": {"name": "r²SCAN with spin–orbit coupling", "program": "dft", "known_error": "In our tests on 11 semiconductors with no atom heavier than tellurium, r²SCAN's split-off energies were typically 5% under the measured ones (in Carrier and Wei, arXiv:cond-mat/0403409), while its gaps are usually too narrow, and its spin splittings have had only one test against measurement (Sakano et al., arXiv:1205.3005)."}, "notes": ["The bands, and so the gap, were made self-consistent with spin–orbit coupling, with no atom moved.", "The crystal has an inversion, which with time reversal keeps every level twofold, so no band's spins are split.", "Coordinates of k are in the reciprocal axes of the conventional cell.", "The remaining notes are on the crystal's structure and ground state.", "Nearly all the compounds of Fr from which the hull is built are copies of like elements' compounds, so a missing competing phase is likelier than usual.", "The gap of a halide in r²SCAN+rVV10 is typically 25 to 35% too narrow, by our tests.", "With spin–orbit coupling a gap in r²SCAN+rVV10 is usually too narrow, so it needn't be nearer the real one than the gap without."], "structure": {"cell": {"a": 5.102, "c": 24.995}, "sites": [["Fr", "6c", 0, 0, 0.2457], ["Br", "3a", 0, 0, 0], ["Cl", "3b", 0, 0, 0.5]], "relaxed_in": "r²SCAN+rVV10", "starting_structure": "a guess, made by putting other elements into another crystal's structure, with its cell estimated from like compounds, by learned potentials and a fit to DFT's volumes"}, "values": {"r²SCAN_gap_without_the_coupling_eV": 4.62, "r²SCAN_gap_with_the_coupling_eV": 4.41, "valence_top_at": "zone-boundary point k = (0, 0.5, 1)", "conduction_bottom_at": "Γ", "valence_spin_splitting_meV": 0, "valence_spin_splitting_coefficient_α_eV_Å": 0, "conduction_spin_splitting_meV": 0, "conduction_spin_splitting_coefficient_α_eV_Å": 0}, "ground_state": {"method": "r²SCAN+rVV10", "program": "dft", "energy_above_hull_meV_per_atom": 52, "magnetic_order": "none"}, "notes_on_the_results": {"notes": ["Without the coupling, the valence edge at the zone-boundary point k = (0, 0.5, 1) has three levels within 64 meV. With it, the second pair of levels there lies 148 meV lower than the first, and the third 438 meV lower. The closest fit to one threefold level has a split-off energy of 361 meV. That doesn't count as a value, since the fit misses one of the levels by 56 meV.", "Without the coupling, the conduction edge isn't a threefold level that lies clear of the other bands, so it gets no split-off energy.", "The remaining notes are on the crystal's structure and ground state.", "Another structure of this formula, one built by analogy with a form of Cs₂BrCl, in space group P4/mmm, lies 44 meV per atom below the crystal."]}, "run_times": {"this_property": ["r²SCAN single point, 2 runs (4 atoms): 5 s (49 k-points) and 12 s (242 k-points) on 4 vCPUs (Intel Xeon).", "r²SCAN single point with band energies, 2 runs (4 atoms, 49 k-points): 8 s (bands at 36 k-points) and 8 s (bands at 8 k-points) on 4 vCPUs (Intel Xeon).", "r²SCAN+SOC single point with band energies (4 atoms, 49 k-points, with a search for the band edges over many further k-points): 33 s on 16 vCPUs (Intel Xeon).", "Together these used 11 vCPU-minutes."]}}